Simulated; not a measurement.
{"guest": "O", "face": "NbSi₂(10-12)", "about": "O in place of Nb, from the face inwards. That bears on whether it gathers at the face of a growing film of NbSi2, or is buried in it. The face was cut from the crystal with a = 4.81, c = 6.61 Å, with Si outermost.", "method": "Plane-wave PAW DFT in VASP 6.6.1, with its usual datasets at 450 eV. rev-vdW-DF2 made the structures, from the proposals of the learned potential PET-MAD. RPBE, BEEF-vdW and r²SCAN+rVV10 are single points on those, with all lengths scaled to each one's own lattice. The face is an ideal one, in a small cell with no other defect, and energies are electronic unless they say otherwise. The slab is Nb24Si52, 10.2 Å thick with its lowest 24 atoms held, in a cell of 1.02 nm² by 23.9 Å. Its k-mesh is 2×2 shifted for structures and 4×3 shifted for energies, which are extrapolated from a Gaussian smearing of 0.2 eV, and have a dipole correction. The slab's runs have no spin, and each state was tested for a magnet from one start in rev-vdW-DF2. As the clean slab relaxed, an atom moved by 0.39 Å from the ideal cut. Against rev-vdW-DF2's, lengths are +0.5% in RPBE, +0.0% in BEEF-vdW, -0.4% in r²SCAN+rVV10. The guest is counted from H2O less H2, in the gas, and the atom that it replaces from solid Nb, which needn't be in equilibrium with this compound.", "search": "One Nb atom was replaced in each of 4 of its planes. At each site, PET-MAD relaxed 32 starts up to 1.5 Å off the site, and DFT the lowest one or two that stayed within 2.4 Å of it and left the other atoms on theirs. Any structure in which whole planes of the film had slid was set aside, even if lower, since these values are for the unfaulted film. The guest may be lower between the atoms, on top of the face, or where a neighbour has filled the site, none of which is sought here, and nor is any barrier.", "known_errors": ["Our check against measurements, mostly quoted ones, had only lone atoms in pure metals, with no halogen and only two on a lattice site. It added the interstitials' zero-point energies. For the deepest H's energy against the enthalpy of solution in the bulk, in 14 cases (H), rev-vdW-DF2 was off by a mean 0.11 eV (24% of their mean size), and by 21% in the changes between them, which met our mark. The first figure is 42% in RPBE, 52% in BEEF-vdW and 23% in r²SCAN+rVV10. For the face's state against the deepest, beside the enthalpy of segregation, in 15 cases (C, S, Si and H), rev-vdW-DF2 was off by a mean 0.29 eV (23% of their mean size), and by 56% in the changes between them, which missed our mark. The first figure is 25% in RPBE, 25% in BEEF-vdW and 30% in r²SCAN+rVV10. Those on a lattice site were off by 0.70 eV (50%) and 0.75 eV (79%), against measurements that we had marked beforehand as weak.", "In random samples, the differences between a case's states and tops moved by a mean 0.01 eV (1% of their mean size) and at most 0.10 eV, in 174 cases, with two more k-points each way in rev-vdW-DF2. Lone atoms' formation energies then moved by a mean 0.01 eV (1% of their mean size) and at most 0.14 eV, in 171 cases. The Bader charges' grid wasn't tested.", "Our DFT code, a second code with its own datasets, differed on the energies between states and tops by a mean 0.02 eV (1% of their mean size) and at most 0.14 eV, in 122 cases, and in r²SCAN+rVV10 by a mean 0.02 eV (1% of their mean size) and at most 0.15 eV, in 122 cases. It didn't repeat the formation energies.", "On lattice sites, a larger slab moved those differences in rev-vdW-DF2 by a mean 0.11 eV (13% of their mean size) and at most 0.53 eV, in 18 cases, and the formation energies by a mean 0.09 eV (5% of their mean size) and at most 0.59 eV, in 20 cases.", "Between the atoms, a larger slab moved those differences in rev-vdW-DF2 by a mean 0.08 eV (4% of their mean size) and at most 0.37 eV, in 9 cases, and the formation energies by a mean 0.05 eV (4% of their mean size) and at most 0.20 eV, in 9 cases.", "With three times the starts, on the same potential, 1 of 119 states and 1 of 15 tops were new or over 0.05 eV lower."], "sites": [{"site_under_the_outermost_atoms_Å": 0.7, "the_guest_lies": "beside or over the vacancy, rather than in it", "formation_energy_eV": {"rev-vdW-DF2": 1.78, "RPBE": 2.18, "BEEF-vdW": 1.91, "r²SCAN+rVV10": 1.87, "range": "0.40 eV, 21% of their mean size", "signs": "agree"}, "energy_over_that_at_4.1_Å_eV": {"rev-vdW-DF2": -2.23, "RPBE": -2.32, "BEEF-vdW": -2.48, "r²SCAN+rVV10": -2.49, "range": "0.26 eV, 11% of their mean size", "signs": "agree"}, "in_rev-vdW-DF2": {"move_off_the_site_Å": 1.39, "height_over_the_clean_face's_outermost_atoms_Å": -1.32, "nearest_neighbours_Å": {"Si": [1.76, 1.86, 1.98]}, "bader_charge_e": -1.63, "largest_move_of_a_film_atom_Å": 1.24, "it_and_its_neighbours_Å": "O 0.00 0.00 -1.32; Si -1.65 0.58 -1.46; Si 0.88 1.30 -2.33; Si -0.02 -1.47 -2.65"}}, {"site_under_the_outermost_atoms_Å": 1.2, "the_guest_lies": "beside or over the vacancy, rather than in it", "formation_energy_eV": {"rev-vdW-DF2": 1.57, "RPBE": 1.9, "BEEF-vdW": 1.7, "r²SCAN+rVV10": 1.85, "range": "0.33 eV, 19% of their mean size", "signs": "agree"}, "energy_over_that_at_4.1_Å_eV": {"rev-vdW-DF2": -2.44, "RPBE": -2.6, "BEEF-vdW": -2.69, "r²SCAN+rVV10": -2.51, "range": "0.25 eV, 10% of their mean size", "signs": "agree"}, "in_rev-vdW-DF2": {"move_off_the_site_Å": 1.95, "height_over_the_clean_face's_outermost_atoms_Å": 0.36, "nearest_neighbours_Å": {"Si": [1.7, 1.72]}, "bader_charge_e": -1.56, "largest_move_of_a_film_atom_Å": 0.83, "it_and_its_neighbours_Å": "O 0.00 0.00 0.36; Si -1.19 -0.84 -0.52; Si 0.35 1.57 -0.26"}}, {"site_under_the_outermost_atoms_Å": 3.3, "the_guest_lies": "beside or over the vacancy, rather than in it", "formation_energy_eV": {"rev-vdW-DF2": 3.58, "RPBE": 4.1, "BEEF-vdW": 3.95, "r²SCAN+rVV10": 3.92, "range": "0.52 eV, 13% of their mean size", "signs": "agree"}, "energy_over_that_at_4.1_Å_eV": {"rev-vdW-DF2": -0.43, "RPBE": -0.4, "BEEF-vdW": -0.44, "r²SCAN+rVV10": -0.44, "range": "0.04 eV, 9% of their mean size", "signs": "agree"}, "in_rev-vdW-DF2": {"move_off_the_site_Å": 1.48, "height_over_the_clean_face's_outermost_atoms_Å": -2.15, "nearest_neighbours_Å": {"Si": [1.77, 1.8, 1.91]}, "bader_charge_e": -1.68, "largest_move_of_a_film_atom_Å": 0.35, "it_and_its_neighbours_Å": "O 0.00 0.00 -2.15; Si -0.40 -1.58 -1.44; Si -0.35 1.33 -0.99; Si 1.88 -0.19 -2.38"}}, {"site_under_the_outermost_atoms_Å": 4.1, "the_guest_lies": "beside or over the vacancy, rather than in it", "formation_energy_eV": {"rev-vdW-DF2": 4.01, "RPBE": 4.5, "BEEF-vdW": 4.39, "r²SCAN+rVV10": 4.36, "range": "0.49 eV, 11% of their mean size", "signs": "agree"}, "in_rev-vdW-DF2": {"move_off_the_site_Å": 1.57, "height_over_the_clean_face's_outermost_atoms_Å": -3.15, "nearest_neighbours_Å": {"Si": [1.75, 1.76], "Nb": [2.19]}, "bader_charge_e": -1.59, "largest_move_of_a_film_atom_Å": 0.45, "it_and_its_neighbours_Å": "O 0.00 0.00 -3.15; Si -0.75 -0.43 -1.62; Si 1.69 0.39 -2.85; Nb -0.85 1.93 -3.73"}}], "doubts": ["Some of these results are doubtful; see the notes after them."], "notes_on_the_results": {"doubts": ["The state at 0.7 Å has one of the film's atoms 1.2 Å off its site, so its energy includes that rearrangement.", "The state at 0.7 Å isn't the lowest that was found. A structure with the guest over 2.4 Å from the site lies 0.43 eV lower, in rev-vdW-DF2 on the structures' mesh, and such structures weren't sought for themselves."]}, "run_times": ["rev-vdW-DF2 single points on a crystal at several volumes in VASP, 2 runs (1 to 9 atoms): 382 to 774 s each on 16 vCPUs (AMD EPYC).", "RPBE single points on a crystal at several volumes in VASP, 2 runs (1 to 9 atoms): 25 to 153 s each on 16 vCPUs (AMD EPYC, Intel Xeon).", "BEEF-vdW single points on a crystal at several volumes in VASP, 2 runs (1 to 9 atoms): 380 to 795 s each on 16 vCPUs (AMD EPYC).", "r²SCAN+rVV10 single points on a crystal at several volumes in VASP, 2 runs (1 to 9 atoms): 96 to 637 s each on 16 vCPUs (AMD EPYC).", "a search with the learned potential PET-MAD, 5 runs (76 atoms): 55 to 133 s each on 16 vCPUs (AMD EPYC, Intel Xeon).", "rev-vdW-DF2 relaxation of a slab in VASP, with the learned potential PET-MAD choosing the steps, 10 runs (76 atoms): 684 to 1,425 s each on 16 vCPUs (AMD EPYC, Intel Xeon).", "rev-vdW-DF2 single point on a slab in VASP, with Bader's charges by critic2, 5 runs (76 atoms): 524 to 1,073 s each on 16 vCPUs (AMD EPYC, Intel Xeon).", "RPBE, BEEF-vdW and r²SCAN+rVV10 single points on a slab in VASP, 5 runs (76 atoms): 3,114 to 5,394 s each on 16 vCPUs (AMD EPYC, Intel Xeon).", "rev-vdW-DF2 test for spin in VASP, 5 runs (76 atoms): 903 to 1,394 s each on 16 vCPUs (AMD EPYC).", "rev-vdW-DF2 relaxation of a molecule, and its single points in four functionals, in VASP, 2 runs (2 to 3 atoms): 132 to 209 s each on 16 vCPUs (AMD EPYC)."]}